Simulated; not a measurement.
{"formula": "Ba5Hf4S13", "space_group": "I4/mmm", "property": "electric field gradients and quadrupole couplings", "method": {"name": "r²SCAN+rVV10", "program": "dft", "known_error": "In our tests on 74 crystals, 83 quadrupole couplings of various elements lay typically 10% from the measured ones, and within 25% four times in five, though small ones can be far off."}, "notes": ["The gradients are for atoms at rest. Vzz is the tensor's principal value of largest size. A coupling is the size of eQVzz/h, for the isotope's tabulated quadrupole moment Q (Stone, IAEA, INDC(NDS)-0833, 2021). A site's number counts its element's sites in the structure's order.", "Spin–orbit coupling is left out, which can move the gradients at and beside Hf. In our tests it moved some heavy elements' by next to nothing, and Bi's in Bi₂Se₃ by over half."], "caution": "Some of these results are doubtful; see the notes after them.", "structure": {"cell": {"a": 4.965, "c": 45.407}, "sites": [["Ba", "2a", 0, 0, 0], ["Ba", "4e", 0, 0, 0.1072], ["Ba", "4e", 0, 0, 0.211], ["Hf", "4e", 0, 0, 0.3339], ["Hf", "4e", 0, 0, 0.4449], ["S", "2b", 0, 0, 0.5], ["S", "4e", 0, 0, 0.2792], ["S", "4e", 0, 0, 0.3903], ["S", "8g", 0, 0.5, 0.0546], ["S", "8g", 0, 0.5, 0.1632]], "relaxed_in": "r²SCAN+rVV10", "starting_structure": "a calculated one from the Materials Project"}, "values": {"sites": {"Ba1": {"Vzz_1e21_V_per_m2": 0.58, "asymmetry": 0.0, "isotope": "137Ba", "quadrupole_coupling_size_MHz": 3.33, "highest_NQR_line_MHz": 1.66}, "Ba2": {"Vzz_1e21_V_per_m2": 1.07, "asymmetry": 0.0, "isotope": "137Ba", "quadrupole_coupling_size_MHz": 6.13, "highest_NQR_line_MHz": 3.06}, "Ba3": {"Vzz_1e21_V_per_m2": -5.36, "asymmetry": 0.0, "isotope": "137Ba", "quadrupole_coupling_size_MHz": 30.6, "highest_NQR_line_MHz": 15.3}, "Hf1": {"Vzz_1e21_V_per_m2": -3.24, "asymmetry": 0.0, "isotope": "177Hf", "quadrupole_coupling_size_MHz": 264, "highest_NQR_line_MHz": 56.5}, "Hf2": {"Vzz_1e21_V_per_m2": -0.68, "asymmetry": 0.0, "isotope": "177Hf", "quadrupole_coupling_size_MHz": 55.2, "highest_NQR_line_MHz": 11.8}, "S1": {"Vzz_1e21_V_per_m2": 1.44, "asymmetry": 0.0, "Vzz_axis": "along c (towards a neighbouring Hf)", "isotope": "33S", "quadrupole_coupling_size_MHz": 2.42, "highest_NQR_line_MHz": 1.21}, "S2": {"Vzz_1e21_V_per_m2": -1.3, "asymmetry": 0.0, "Vzz_axis": "along c (towards a neighbouring Hf)", "isotope": "33S", "quadrupole_coupling_size_MHz": 2.17, "highest_NQR_line_MHz": 1.09}, "S3": {"Vzz_1e21_V_per_m2": 1.5, "asymmetry": 0.0, "Vzz_axis": "along c (towards a neighbouring Hf)", "isotope": "33S", "quadrupole_coupling_size_MHz": 2.52, "highest_NQR_line_MHz": 1.26}, "S4": {"Vzz_1e21_V_per_m2": 1.07, "asymmetry": 0.63, "Vzz_axis": "at right angles to c (towards a neighbouring Hf)", "isotope": "33S", "quadrupole_coupling_size_MHz": 1.8, "highest_NQR_line_MHz": 0.958}, "S5": {"Vzz_1e21_V_per_m2": 1.42, "asymmetry": 0.89, "Vzz_axis": "at right angles to c (towards a neighbouring Hf)", "isotope": "33S", "quadrupole_coupling_size_MHz": 2.38, "highest_NQR_line_MHz": 1.34}}}, "ground_state": {"method": "r²SCAN+rVV10", "program": "dft", "energy_above_hull_meV_per_atom": 14, "magnetic_order": "none"}, "notes_on_the_results": {"notes": ["By Löwdin's projections, S1's p orbital along the axis of Vzz holds 1.55 electrons, and the two across it 1.62 each on average; S3's p orbital along the axis of Vzz holds 1.55 electrons, and the two across it 1.62 each on average; S5's p orbital along the axis of Vzz holds 1.54 electrons, and the two across it 1.61 each on average. These counts move charge from anions to cations, so they compare only between sites with like neighbours, and to about 0.03 electron. In our tests an imbalance of under 0.2 electron followed the gradient poorly.", "Where the asymmetry is near 1, Vzz's sign and axis say little.", "The remaining notes are on the crystal's structure and ground state.", "At its size, the gap in r²SCAN+rVV10 is typically 20 to 40% too narrow, by our tests, and can be under half the real one."]}, "run_times": {"this_property": ["r²SCAN+rVV10 single point with electric field gradients (22 atoms, 81 k-points): 17 s on 16 vCPUs (AMD EPYC).", "r²SCAN+rVV10 single point (22 atoms, 81 k-points): 22 s on 16 vCPUs (AMD EPYC).", "Together these used 10 vCPU-minutes."]}}